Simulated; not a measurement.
{"formula": "YCr6Ge6", "space_group": "Amm2", "property": "magnetic moments under pressure", "method": {"name": "r²SCAN, from cells of slightly less and more volume with the shape and atoms relaxed, at 0 K", "program": "dft", "known_error": "In our tests of r²SCAN on three strongly magnetic metals, the net moment's fall with pressure was within 12% of the measured one in two of them, but three times too small in YFe₂, and in 29 crystals whose d ln m/d ln V was 1 or more, another meta-GGA found no magnetic order in half, and typically differed by a factor of two in the rest."}, "notes": ["r²SCAN can give V, Cr or Mn moments that are too large, or that the real metal lacks, and may then make it far too soft. In one test, on ten metals in which a third or more of the atoms were of those elements and had at least 1 μB, three bulk moduli were 24 to 43% below the measured ones, and the rest within 18%.", "The remaining notes are on the crystal's structure and ground state.", "r²SCAN can give a metal moments that are too large, or that the real one lacks, and can choose the wrong order.", "r²SCAN's large moments on Cr made several metals' volumes over 5% too large in our tests."], "caution": "The crystal's structure or ground state is in some doubt; see the notes after the results.", "values": {"log_moment_slope_with_log_volume": 1.6, "hydrostatic_bulk_modulus_GPa": 78.1}, "structure": {"cell": {"a": 8.286, "b": 9.376, "c": 5.295}, "sites": [["Y", "2a", 0, 0, 0], ["Cr", "4c", 0.253, 0, 0.4798], ["Cr", "8f", 0.2508, 0.2437, 0.2621], ["Ge", "4c", 0.3473, 0, 0.9801], ["Ge", "4d", 0, 0.1619, 0.5073], ["Ge", "4e", 0.5, 0.1647, 0.5145]], "relaxed_in": "r²SCAN", "starting_structure": "a calculated one from the Materials Project"}, "ground_state": {"method": "r²SCAN", "program": "dft", "energy_above_hull_meV_per_atom": 0, "magnetic_order": "antiferromagnetic"}, "notes_on_the_results": {"notes": ["With 2% less and more volume (steps of 0.02 in ln V), and the shape and atoms relaxed, in the same magnetic order, the pressure changes by +1.66 and −1.46 GPa, which is a bulk modulus of 78.1 GPa. Each 1% of volume changes a by 0.14%, b by 0.43% and c by 0.42%.", "The integral of the spin density's size, which is 1.52 μB per atom, changes by −3.28% when squeezed and by +3.11% when stretched, so d ln m/d ln V is 1.60.", "The remaining notes are on the crystal's structure and ground state.", "The crystal's relaxation began in space group P6/mmm with 13 atoms in the primitive cell, and didn't keep that symmetry.", "A non-collinear magnetic order, of which none was calculated, is likely to be lower."]}, "run_times": {"this_property": ["r²SCAN relaxation in a fixed cell, 8 runs (26 atoms, 224 k-points, spin-polarised): from 95 s to 2.7 min (both of those: 4 steps) on 16 vCPUs (AMD EPYC), summing to 18 min."]}}